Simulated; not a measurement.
{"formula": "AgGaTeS", "space_group": "I2_12_12_1", "property": "effective masses", "method": {"name": "r²SCAN+rVV10 without spin–orbit coupling or phonons, as the bare bands' conductivity masses, averaged over each edge's carriers at 300 K", "program": "The DFT code and BoltzTraP2 26.3.1", "known_error": "In our tests against HSE06 with spin–orbit coupling, r²SCAN's mean masses were 8% off for the electrons of 12 semiconductors and 13% off for the holes of nine, which were mostly too light."}, "notes": ["A carrier's mass is the harmonic mean over directions.", "The distance to the next band is the least at one k-point, among the states within 0.1 eV of the edge.", "Spin–orbit coupling on its heavy atoms can change the masses markedly.", "Coordinates of k are in the reciprocal axes of the conventional cell.", "The remaining notes are on the crystal's structure and ground state.", "r²SCAN+rVV10 puts Cu's and Ag's filled d levels too high, so such a compound's gap is typically 0.6 to 1.1 eV too narrow, and can close."], "caution": "Some of these results are doubtful; see the notes after them.", "structure": {"cell": {"a": 5.803, "b": 6.272, "c": 11.094}, "sites": [["Ag", "4c", 0, 0.25, 0.0898], ["Ga", "4c", 0, 0.25, 0.6168], ["Te", "4a", 0.2521, 0, 0.25], ["S", "4b", 0.25, 0.5513, 0]], "relaxed_in": "r²SCAN+rVV10", "starting_structure": "a calculated one from the Open Quantum Materials Database"}, "values": {"electron_mass_mₑ": 0.15, "electron_masses_by_direction_mₑ": {"along c": 0.14, "along a": 0.14, "along b": 0.16}, "electron_density_of_states_mass_mₑ": 0.14, "effective_density_of_conduction_states_at_300_K_per_cm3": 1.3e+18, "conduction_bottom_at": "Γ", "distance_to_the_next_conduction_band_eV": 1.46, "hole_mass_mₑ": 0.72, "hole_masses_by_direction_mₑ": {"along a": 0.48, "along c": 0.58, "along b": 2.9}, "hole_density_of_states_mass_mₑ": 0.87, "effective_density_of_valence_states_at_300_K_per_cm3": 2e+19, "valence_top_at": "zone-boundary point k = (0, 0, 1)", "distance_to_the_next_valence_band_eV": 0.1}, "ground_state": {"method": "r²SCAN+rVV10", "program": "dft", "energy_above_hull_meV_per_atom": 34, "magnetic_order": "none"}, "notes_on_the_results": {"notes": ["With spin–orbit coupling the valence top is at Γ, so the holes' masses may differ from these."]}, "run_times": {"this_property": ["r²SCAN+rVV10 single point with band energies (8 atoms, 48 k-points, bands at 48 k-points): 16 s on 4 vCPUs (AMD EPYC).", "r²SCAN+rVV10 single point with band energies, 5 runs (8 atoms, 48 k-points): from 11 s (bands at 130 k-points) to 27 s (bands at 320 k-points) on 16 vCPUs (AMD EPYC), summing to 84 s.", "BoltzTraP2, band interpolation and Boltzmann transport (8 atoms, 4 bands, 684 irreducible k-points): 27 s on 4 vCPUs (Intel Xeon).", "Together these used 25 vCPU-minutes."]}}